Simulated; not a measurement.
{"formula": "RbGaO2", "space_group": "I-42d", "property": "band gap", "method": {"name": "HSE06, without phonons or spin–orbit coupling, but for the values that name the coupling", "program": "dft", "known_error": "In our tests on crystals other than halides to which it gave 4 to 6 eV, HSE06 missed 14 measured band gaps by 0.4 eV on average, nearly always too narrow, and 28 edges of absorption by as much, either way."}, "notes": ["HSE06's band edges were sought on its k-mesh, at points where the ground state's bands lie at or near their edges, and where its own levels pointed to a narrower gap. So a place that symmetry doesn't fix is usually taken from those bands, and is only rough.", "Coordinates of k are in the reciprocal axes of the conventional cell."], "structure": {"cell": {"a": 5.779, "c": 7.777}, "sites": [["Rb", "4a", 0, 0, 0], ["Ga", "4b", 0, 0, 0.5], ["O", "8d", 0.3935, 0.25, 0.125]], "relaxed_in": "r²SCAN", "starting_structure": "a calculated one from the Open Quantum Materials Database"}, "values": {"band_gap_eV": 4.84, "gap_type": "indirect", "valence_top_at": "near k = (0.12, 0.13, 0)", "conduction_bottom_at": "Γ", "least_direct_gap_eV": 4.88, "least_direct_gap_at": "Γ", "band_gap_with_spin_orbit_eV": 4.84}, "ground_state": {"method": "r²SCAN", "program": "dft", "energy_above_hull_meV_per_atom": 0, "band_gap_eV": 3.81, "magnetic_order": "none"}, "notes_on_the_results": {"notes": ["At their nearest, the two edges' k-points lie 0.19 Å⁻¹ apart.", "Spin–orbit coupling doesn't change the gap in r²SCAN on this structure, and so is taken not to change HSE06's."]}, "run_times": {"this_property": ["HSE06 single point with band energies (8 atoms, 75 k-points, bands at 6 k-points): 14 s on 16 vCPUs (Intel Xeon).", "r²SCAN+SOC single point with band energies (8 atoms, 75 k-points, with a search for the band edges over many further k-points): 17 s on 16 vCPUs (Intel Xeon).", "Together these used 8.3 vCPU-minutes.", "Of these, the runs added for a study of the band edges with spin–orbit coupling (methods run: r²SCAN+SOC) used 4.5 vCPU-minutes.", "A calculation may also rest on runs that weren't added for it."]}}